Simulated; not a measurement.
{"formula": "Sr4CaMn2O6S2", "space_group": "P-4m2", "property": "plasma frequency and Fermi velocity", "method": {"name": "r²SCAN", "program": "The DFT code and BoltzTraP2 26.3.1", "known_error": "In our tests on 28 metals, its plasma frequencies missed the measured ones by 13% in the median and were mostly too high, most of all in the magnets Fe and FeSn, at 1.7 and 2.6 times the measured."}, "notes": ["BoltzTraP2 interpolated the bands from 225 irreducible k-points. The sums over the Fermi surface are at 300 K, without spin–orbit coupling. The plasma frequency is Drude's, unscreened. All electrons are taken to have one mean free path λ, which isn't calculated. Correlations that make electrons heavier are left out.", "These are the figures of the magnetic order that is given, and can change much with that order.", "The remaining notes are on the crystal's structure and ground state.", "Without a U, r²SCAN can turn an insulating oxide or halide with moments into a metal.", "r²SCAN can give a metal moments that are too large, or that the real one lacks, and can choose the wrong order."], "caution": "Some of these results are doubtful; see the notes after them.", "values": {"plasma_frequency_eV": 1.02, "rms_fermi_velocity_1e5_m_per_s": 2.19, "resistivity_times_mean_free_path_1e-16_ohm_m2": 130, "lowest_plasma_frequency_eV": 0.16, "highest_plasma_frequency_eV": 1.25, "resistivity_times_mean_free_path_along_best_axis_1e-16_ohm_m2": 88.3, "resistivity_times_mean_free_path_along_worst_axis_1e-16_ohm_m2": null, "spin_polarisation_of_current_percent": 100}, "structure": {"cell": {"a": 3.86, "c": 16.893}, "sites": [["Sr", "2g", 0, 0.5, 0.2041], ["Sr", "2g", 0, 0.5, 0.4199], ["Ca", "1a", 0, 0, 0], ["Mn", "2g", 0, 0.5, 0.6821], ["O", "2e", 0, 0, 0.3015], ["O", "2f", 0.5, 0.5, 0.3017], ["O", "2g", 0, 0.5, 0.5652], ["S", "2g", 0, 0.5, 0.8882]], "relaxed_in": "r²SCAN", "starting_structure": "a calculated one from the Materials Project"}, "ground_state": {"method": "r²SCAN", "program": "dft", "energy_above_hull_meV_per_atom": 93, "magnetic_order": "ferromagnetic", "kind_of_order_is_decided_in_this_method": false}, "notes_on_the_results": {"notes": ["The plasma frequency is 1.25 eV in the ab plane and 0.16 along c, with a root mean square of 1.02.", "The resistivity times λ is 88.3 × 10⁻¹⁶ Ω m² in the ab plane and 2000 along c, with a harmonic mean of 130. A product of over 999 isn't given as a value, since it is only rough, and the k-mesh's noise can make it far too low.", "The mean plasma frequency is 1.02 eV for the majority spin and 0.00 eV for the minority spin, which add in squares. In these sums the two spins have 0.14 and 0.00 states per eV and atom. With one relaxation time, the current's spin polarisation is 100%, in favour of the majority spin.", "A plasma frequency under 0.2 eV may be mostly the k-mesh's noise.", "The remaining notes are on the crystal's structure and ground state.", "The magnetic order is undecided, since the lowest states are too close to rank with confidence.", "The ground state's Fermi level lies about 0.8 eV above a gap of about 0.4 eV, with 2 electrons between them for every 15 atoms."]}, "run_times": {"this_property": ["r²SCAN single point with band energies, 5 runs (15 atoms, 392 k-points, spin-polarised): from 32 s (bands at 44 k-points) to 86 s (bands at 320 k-points) on 16 vCPUs (AMD EPYC), summing to 4.5 min.", "BoltzTraP2, band interpolation and Boltzmann transport, 3 runs (15 atoms, 4 bands): from 2 s (44 irreducible k-points) to 3 s (225 irreducible k-points) on 4 vCPUs (AMD EPYC), summing to 8 s.", "Together these used 73 vCPU-minutes."]}}